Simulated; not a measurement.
{"formula": "Ca2HfMoO6", "space_group": "P2_1/c", "property": "lattice thermal conductivity", "of": {"temperature_K": 600}, "method": {"name": "the phonons' Boltzmann equation with three-phonon, four-phonon and isotope scattering but none by spins, and wave-like tunnelling between branches, on forces from r²SCAN+U", "program": "The DFT code, phono3py 4.13 and FourPhonon 1.3, with our own scripts for the force constants", "known_error": "Our test against measurement left out runs that failed such a check."}, "notes": ["The crystal is taken as perfectly ordered, and any mixing of its elements on one kind of site, as in a solid solution, would usually lower the conductivity, and greatly if their masses differ widely.", "Wavevectors q are in the reciprocal axes of the conventional cell.", "The values leave out spin–orbit coupling.", "The remaining notes are on the crystal's structure and ground state.", "The gap in r²SCAN+U may be too narrow, but a U on Mo or W can also open a gap in a crystal that is really a metal.", "r²SCAN+U can choose the wrong magnetic order, or give one to a crystal that really has none."], "caution": "Some of these results are doubtful; see the notes after them.", "values": {"conductivity_W_per_m_K": null}, "structure": {"cell": {"a": 5.532, "b": 5.695, "c": 9.623, "beta": 125.35}, "sites": [["Ca", "4e", 0.2651, 0.0512, 0.7493], ["Hf", "2a", 0, 0, 0], ["Mo", "2d", 0.5, 0, 0.5], ["O", "4e", 0.1538, 0.0337, 0.2541], ["O", "4e", 0.2551, 0.7063, 0.0563], ["O", "4e", 0.3553, 0.2087, 0.0521]], "relaxed_in": "r²SCAN+U (U = 2.7 eV on Mo)", "starting_structure": "a calculated one from the Alexandria database"}, "ground_state": {"method": "r²SCAN+U", "program": "dft", "energy_above_hull_meV_per_atom": 10, "magnetic_order": "antiferromagnetic"}, "notes_on_the_results": {"notes": ["The conductivity isn't settled, since the fitted force constants miss the cubic forces by 43.2%, where the limit is 25%. That is a failure of the fit, which in a magnet or a metal can come of the electrons changing their state as the atoms move.", "The solution itself came to 3.29 W/(m K), as a mean over directions. That and the figures below may be far off, and count as no values. The force constants were fitted to the forces in 36 randomly displaced supercells, with Born charges found by perturbation theory with PBEsol+U, on the crystal as relaxed in that, with a U of 4.38 eV on Mo.", "By direction, the solution came to 3.09 W/(m K) along a, 3.04 along b and 3.31 along c, and its principal values are 3.02, 3.04 and 3.80. The lowest lies 18° from a.", "The forces are those of the antiferromagnetic state that was calculated, at 0 K. Its spins or orbitals then have less symmetry than the crystal, so the fit averages the force constants over their domains, and misses the harmonic forces by 1.0%. Heat that the spins carry is left out, and so is their scattering of phonons. That scattering would lower the lattice's part, above all where the spins are disordered. In our test at 300 K, MnF₂, MnO and MnTe, and NiO and Fe₂O₃ with a U, came out at 0.7 to 1.4 times their measured conductivities, but Cr₂O₃ at 3.4 times.", "The heat capacity is 3.14 MJ/(m³ K). In displacements as large as classical thermal motion's, the cubic forces are 25% of the harmonic ones. The strongest bonds set that figure, which says little of a loosely held atom. Over all the modes, most of which carry little heat, the phonons' widths are on average 4.1% of their frequencies. Four-phonon collisions make 8% of the scattering of those that carry the heat.", "Half of the heat is carried by phonons below 71 cm⁻¹, and nine tenths below 218, in a spectrum that reaches 795. Half is carried by free paths of over 19 nm, in modes that hold 0.54% of the heat capacity. Half is carried by phonons that are faster than 3.2 km/s, and half by those that live longer than 4.3 ps. These medians follow whichever modes still carry the heat, so more scattering can raise them.", "By frequency, in steps of 50 cm⁻¹ from zero, the shares of the heat are 23, 49, 12, 5, 4 and 3%, with 5% above 300. By branch, counted from the lowest at each wavevector, the first 6 carry 22, 23, 25, 5, 4 and 2%, and the other 54 together 20%.", "These are the 8 modes with the largest shares of the heat on this mesh of 315 wavevectors, each with its number of equivalent wavevectors, its frequency, speed and lifetime, and their joint share: branch 3 at q = (0, 1/7, 0), ×2, 59 cm⁻¹, 6.7 km/s, 11 ps, 4.1%; branch 3 at q = (1/9, 0, −2/9), ×2, 53 cm⁻¹, 6.1 km/s, 14 ps, 3.7%; branch 3 at q = (1/9, 0, −1/45), ×2, 50 cm⁻¹, 6.2 km/s, 12 ps, 3.2%; branch 3 at q = (0, 0, 1/5), ×2, 62 cm⁻¹, 7.0 km/s, 8.6 ps, 3.0%; branch 3 at q = (0, 1/7, 1/5), ×4, 82 cm⁻¹, 6.1 km/s, 5.9 ps, 2.8%; branch 2 at q = (1/9, 0, −1/45), ×2, 31 cm⁻¹, 4.3 km/s, 20 ps, 2.5%; branch 1 at q = (0, 0, 1/5), ×2, 30 cm⁻¹, 3.4 km/s, 28 ps, 2.4%; branch 3 at q = (1/9, 1/7, −1/45), ×4, 79 cm⁻¹, 6.4 km/s, 4.3 ps, 2.3%. The modes nearest Γ also stand for the longer waves that the mesh misses, so their shares, and those of the lowest frequencies, depend on the mesh.", "It would be 7% higher without four-phonon scattering, the same with one isotope of each element, and the same by relaxation times. Tunnelling between modes gives 22% of it, or 0.71 W/(m K), which is left out of the shares of the heat above. Our own correction for the longest sound waves, which phono3py's mesh samples poorly, gives 14% of the conductivity. In grains of 100 nm, whose walls scatter every phonon, it is 2.72 W/(m K), or 83% as much. That includes 0.71 W/(m K) of tunnelling, which was calculated again with the walls' scattering added to the modes' widths. Of the heat in those grains, tunnelling aside, half is carried below 81 cm⁻¹ and nine tenths below 249, and the lowest three branches carry 63%. With tunnelling, the conductivity within such a grain is 2.63 W/(m K) along a, 2.53 along b and 2.71 along c. Tunnelling isn't calculated again for the mean values without four-phonon scattering and with one isotope of each element, but is held at 0.71 W/(m K).", "By the fitted force constants, the lowest optical mode at Γ is 89 cm⁻¹, moving the atoms mostly along a, with 56% of its kinetic energy on Hf, 17% on O, 17% on Mo and 10% on Ca; and the lowest mode of the waves that double the cell, at q = (0, 0, 1/2), is 66 cm⁻¹, moving the atoms mostly along a, with 49% of its kinetic energy on Hf, 20% on Mo, 16% on O and 14% on Ca. A mode can be low because its atoms are heavy, so these shares needn't show which atom is held most loosely.", "At 600 K its phonons are strongly damped. Heat then also shifts their frequencies, which is left out, and can change the value by a third or more.", "A separate calculation of its harmonic spectrum, by frozen waves, found no imaginary mode at its own wavevectors."]}, "run_times": {"this_property": ["Drawing of randomly displaced supercells: 3 s on 4 vCPUs (AMD EPYC).", "r²SCAN+U single point, 39 runs (spin-polarised): from 1.8 min (120 atoms, 2×2×2 k-mesh) to 41 min (200 atoms, 6 k-points) on 16 vCPUs (AMD EPYC), summing to 5.9 h.", "r²SCAN+U single point (200 atoms, 12 k-points, spin-polarised): 46 min on 32 vCPUs (AMD EPYC).", "PBEsol+U single point, 2 runs (40 atoms, 16 k-points, spin-polarised): 42 to 67 s each on 4 vCPUs (AMD EPYC).", "PBEsol+U single point (40 atoms, 90 k-points, spin-polarised): 62 s on 16 vCPUs (AMD EPYC).", "PBEsol+U search for the lowest filling of the orbitals (40 atoms, 6 k-points, spin-polarised, light settings): 5.3 min on 4 vCPUs (AMD EPYC).", "PBEsol+U relaxation (40 atoms, 16 k-points, spin-polarised, 7 steps): 35 s on 16 vCPUs (AMD EPYC).", "PBEsol+U single point with band energies, 3 runs (40 atoms, 90 k-points, spin-polarised): from 1.7 min (bands at 49 k-points) to 2.6 min (bands at 75 k-points) on 16 vCPUs (AMD EPYC), summing to 6.4 min.", "PBEsol+U DFPT permittivity and Born charges with their ground state (40 atoms, 36 k-points, further k-points of its own for the field's response, spin-polarised): 5.1 min on 16 vCPUs (AMD EPYC).", "phono3py and FourPhonon, phonon Boltzmann transport with three-phonon scattering and randomly sampled four-phonon processes, after a fit of force constants to given forces (20 atoms, 315 three-phonon q-points): 5.0 min on 16 vCPUs (AMD EPYC).", "Together these used 124 vCPU-hours."]}}